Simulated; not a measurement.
{"formula": "C10H10BrNS", "space_group": "P-1", "property": "relaxed structure and formation energy", "method": {"name": "r²SCAN+rVV10", "program": "dft", "known_error": "On molecular and organic crystals with hydrogen in our tests, none with a Hubbard U, it put 14 formation energies 0.1 eV per atom below their measured enthalpies, and made volumes 5% too small, on average. Its competing phases and elements may have used any of our builds. Put on one zero, their energies agreed within 0.13 meV per atom in nine of ten, but about one magnetic run in fifty ended in another state."}, "notes": ["The hull is built from a list of measured and predicted phases of these elements, in the same method. Most of those were relaxed by a learned potential and then loosely by DFT, which in a few left the potential's cell as it was.", "The formation energy leaves out zero-point energy, which matters with so much hydrogen.", "The cohesive energy is relative to free atoms, and not to free molecules.", "An organic compound can lie far above the hull and still keep, since its bonds change only over high barriers.", "The groups are judged by their atoms' distances, and leave out bonds to metals.", "A label such as C1 counts that element's sites, in the structure's order.", "The formation energy is relative to graphite, H₂ molecules, N₂ molecules, orthorhombic S₈ and solid Br₂.", "Our list of phases has no other structure of this formula, so none was compared.", "In a crystal of molecules, the gap in r²SCAN+rVV10 was typically 35 to 45% narrower than by G₀W₀ in our tests."], "values": {"formation_energy_eV_per_atom": -0.021, "energy_above_hull_meV_per_atom": 219, "cohesive_energy_eV_per_atom": 4.8, "band_gap_eV": 2.64, "gap_is_direct": true, "least_direct_gap_eV": 2.64, "density_g_per_cm3": 1.73, "volume_Å3_per_atom": 10.69, "magnetic_order": "none", "covalent_groups_of_non_metals_per_formula_unit": {"C10H10NS": 1}, "dimensions_of_bonding": 0, "is_polar": false, "nearest_neighbours_Å": {"C–H": 1.08, "C–N": 1.32, "C–C": 1.33, "C–S": 1.69, "H–Br": 2.6}, "neighbours": {"C1, C2, C3 and C7": "1 H at 1.08 Å and 2 C at 1.38 to 1.40 Å (C–C–C 117 to 121°)", "C4": "1 N at 1.39 Å and 2 C at 1.39 and 1.40 Å", "C5": "2 H at 1.08 and 1.09 Å (119° apart) and 1 C at 1.33 Å", "C6": "2 H at 1.10 Å (109° apart), 1 N at 1.47 Å and 1 C at 1.50 Å (N–C–C 110°)", "C8": "2 C at 1.39 and 1.40 Å (120° apart) and 1 S at 1.74 Å", "C9": "1 H at 1.09 Å and 2 C at 1.33 and 1.50 Å (C–C–C 124°)", "C10": "1 H at 1.08 Å, 1 N at 1.32 Å and 1 S at 1.69 Å (N–C–S 114°)", "H1, H2, H3, H4, H5, H6, H7, H8, H9 and H10": "1 C at 1.08 to 1.10 Å", "N": "3 C (1 at 1.32, 1 at 1.39 and 1 at 1.47 Å)", "S": "2 C at 1.69 and 1.74 Å (90° apart)", "Br": "1 H at 2.60 Å"}, "lowest_mixture_of_other_formulas": [{"formula": "C", "share_of_atoms": 0.37}, {"formula": "CH4", "space_group": "I-43m", "share_of_atoms": 0.326, "formation_energy_eV_per_atom": -0.258, "structure_is_from": "the Materials Project"}, {"formula": "NH4Br", "space_group": "P-43m", "share_of_atoms": 0.261, "formation_energy_eV_per_atom": -0.6, "structure_is_from": "the Materials Project"}, {"formula": "S", "share_of_atoms": 0.043}], "energy_above_that_mixture_meV_per_atom": 219}, "measured": ["Measured at 153 K: a = 7.515 Å, b = 8.107 Å, c = 9.083 Å, α = 100.58°, β = 91.18° and γ = 110.40° (Huynh et al., Organometallics, 2006; COD 4075050). The relaxed volume is 3.1% smaller. In the measured cell, the relaxed fractional coordinates put every atom but H within 0.11 Å of its measured place, and every H within 0.27 Å. A measured place of H is often rough, above all where it was found with X-rays, which hardly see H and put it too near the atom that it is bonded to.", "Measured: volume 11.04 Å³/atom (153 K, diffraction)."], "structure": {"cell": {"a": 7.431, "b": 8.076, "c": 8.91, "alpha": 100.92, "beta": 91.31, "gamma": 109.81}, "sites": [["C", "2i", 0.0109, 0.1958, 0.391], ["C", "2i", 0.0632, 0.2667, 0.546], ["C", "2i", 0.0895, 0.295, 0.2803], ["C", "2i", 0.1981, 0.4402, 0.587], ["C", "2i", 0.2103, 0.1617, 0.9055], ["C", "2i", 0.2109, 0.461, 0.8715], ["C", "2i", 0.2225, 0.4682, 0.3215], ["C", "2i", 0.2773, 0.5408, 0.4774], ["C", "2i", 0.3048, 0.3268, 0.8854], ["C", "2i", 0.3914, 0.7013, 0.7407], ["H", "2i", -0.0034, 0.1932, 0.632], ["H", "2i", 0.0437, 0.2358, 0.1599], ["H", "2i", 0.0541, 0.3979, 0.8595], ["H", "2i", 0.055, 0.114, 0.9078], ["H", "2i", 0.0953, 0.938, 0.6453], ["H", "2i", 0.2535, 0.576, 0.9693], ["H", "2i", 0.2865, 0.0717, 0.92], ["H", "2i", 0.2778, 0.549, 0.2374], ["H", "2i", 0.4594, 0.3705, 0.8793], ["H", "2i", 0.4572, 0.7958, 0.8472], ["N", "2i", 0.2674, 0.5379, 0.7351], ["S", "2i", 0.4346, 0.7541, 0.5669], ["Br", "2i", 0.3059, 0.87, 0.1707]], "relaxed_in": "r²SCAN+rVV10", "before_relaxation": {"source": "a measured one from the Crystallography Open Database", "space_group": "P-1", "cell": {"a": 7.515, "b": 8.107, "c": 9.083, "alpha": 100.58, "beta": 91.18, "gamma": 110.4}, "sites": [["C", "2i", 0.0177, 0.2002, 0.3962], ["C", "2i", 0.065, 0.2707, 0.5477], ["C", "2i", 0.1002, 0.2995, 0.2887], ["C", "2i", 0.198, 0.444, 0.5882], ["C", "2i", 0.2048, 0.169, 0.9068], ["C", "2i", 0.2066, 0.4644, 0.8685], ["C", "2i", 0.2289, 0.4715, 0.3293], ["C", "2i", 0.2788, 0.5442, 0.4816], ["C", "2i", 0.2982, 0.3309, 0.883], ["C", "2i", 0.387, 0.7053, 0.7394], ["H", "2i", 0.009, 0.2037, 0.6212], ["H", "2i", 0.0661, 0.2463, 0.185], ["H", "2i", 0.0662, 0.405, 0.8603], ["H", "2i", 0.0715, 0.1314, 0.9159], ["H", "2i", 0.0727, 0.9182, 0.6358], ["H", "2i", 0.2449, 0.5617, 0.9595], ["H", "2i", 0.2707, 0.0896, 0.9151], ["H", "2i", 0.2823, 0.5391, 0.2555], ["H", "2i", 0.4314, 0.3648, 0.8744], ["H", "2i", 0.4444, 0.7869, 0.8312], ["N", "2i", 0.2643, 0.5417, 0.734], ["S", "2i", 0.4334, 0.7578, 0.5697], ["Br", "2i", 0.3097, 0.8673, 0.169]]}}, "notes_on_the_results": {"notes": ["DFT reaches this structure both by itself and after a learned potential has taken the relaxation's first steps. No distortion of lower symmetry was looked for, except any that an order of spins or orbitals brings, so the crystal may be unstable against one.", "The strongest bonds, judged by their lengths, form separate C₁₀H₁₀NS groups and single Br atoms, and the shortest contact between those is H–H at 2.19 Å. That joins two of one kind of part, and not parts of different kinds. Between atoms other than H it is C–Br at 3.36 Å.", "No moments survive from a start with parallel spins.", "The band gap is direct, at the zone-boundary point k = (0, 0.5, 0). The valence bands are as high at a point near k = (0.15, 0.28, 0.31), to within 0.01 eV. The conduction bands are as low at a point near k = (−0.06, 0.4, 0.21), to within 0.01 eV. Here k is in the reciprocal axes of the conventional cell."]}, "run_times": {"relaxation_and_ground_state": ["The learned potential PET-MAD, first guess at the structure, which DFT may not use (46 atoms): 36 s on 4 vCPUs (AMD EPYC).", "r²SCAN+rVV10 single point, 2 runs (46 atoms, 3×3×3 k-mesh, spin-polarised): 15 to 17 s each on 16 vCPUs (AMD EPYC).", "r²SCAN+rVV10 relaxation, 3 runs (46 atoms): from 21 s (18 k-points, 13 steps) to 29 s (3×3×3 k-mesh, 14 steps) on 16 vCPUs (AMD EPYC), summing to 74 s.", "r²SCAN+rVV10 single point with band energies, 2 runs (46 atoms, 3×3×3 k-mesh): 10 s (bands at 40 k-points) and 18 s (bands at 107 k-points) on 16 vCPUs (AMD EPYC).", "Together these used 38 vCPU-minutes."]}}